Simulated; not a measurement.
{"formula": "Au3Ge2", "space_group": "Cmcm", "property": "Bader charges", "method": {"name": "r²SCAN, with Bader's analysis of the density", "program": "our DFT code", "known_error": "In our tests on over 100 crystals, our DFT code's and VASP's mean charges of an element differed by 0.01 e in the median, and by about 0.3 e at most, in perchlorates, where our DFT code's match a calculation with all the electrons."}, "notes": ["Sites are numbered by element in the order of the structure's list, and are given only where an element's atoms differ by 0.05 e or more.", "A Bader charge is not an oxidation state: in a salt it's usually smaller, and in an alloy it also counts how the atoms share the space.", "Our own script averages the atoms' charges, and gives any maximum of the density on a bond between two like atoms of a non-metal or metalloid to those atoms.", "Electrons between the atoms, as in an electride, count as an atom's unless the density has a maximum there.", "The values leave out spin–orbit coupling."], "caution": "The crystal's structure or ground state is in some doubt; see the notes after the results.", "values": {"mean_charges_e": {"Au": -0.33, "Ge": 0.49}, "charges_of_unlike_sites_e": {"Au1": -0.37, "Au2": -0.31, "Ge1": 0.45, "Ge2": 0.54}, "mean_basin_volumes_Å3": {"Au": 20.8, "Ge": 16.3}}, "structure": {"cell": {"a": 3.846, "b": 12.801, "c": 7.704}, "sites": [["Au", "4c", 0, 0.4633, 0.25], ["Au", "8f", 0, 0.3368, 0.5653], ["Ge", "4a", 0, 0, 0], ["Ge", "4c", 0, 0.259, 0.25]], "relaxed_in": "r²SCAN", "starting_structure": "a calculated one from the Alexandria database"}, "ground_state": {"method": "r²SCAN", "program": "our DFT code", "energy_above_hull_meV_per_atom": 126, "magnetic_order": "none"}, "notes_on_the_results": {"notes": ["The remaining notes are on the crystal's structure and ground state.", "Another structure of this formula, one from Alexandria in space group P-1, lies 9 meV per atom below the crystal."]}, "run_times": {"this_property": ["Our DFT code, r²SCAN single point with Bader charges (10 atoms, 540 k-points): 54 s on 4 vCPUs (Intel Xeon)."]}}